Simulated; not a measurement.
{"formula": "Al4SiO8", "space_group": "C2/m", "property": "point defect", "of": {"defect": "interstitial Al"}, "method": {"name": "r²SCAN supercell at one k-point, searched from several starting structures in PBEsol, corrected for its size, and set against HSE06's band edges", "program": "VASP 6.6.1, with our DFT code for the band edges and the permittivity, and pydefect 0.10.1 for the correction"}, "notes": ["Charges from +3 to +1 were calculated, in a supercell of 104 atoms whose images lie 10.7 Å apart. There, at one mean-value k-point, away from Γ, VASP relaxed 13 defect structures with PBEsol, and then, with r²SCAN, the best at each charge that the defect held. A relaxation stops, often at its first step in the second functional, once it is predicted to gain under 4 meV more in the first or 8 meV in the second, and that gain is counted. One that runs out of steps may have up to 50 meV left. The size correction (after Kumagai and Oba) uses a static permittivity of 7.1 to 10.0 by axis.", "Each charge's spin was chosen at a k-point that splits degenerate levels, and in PBEsol unless another came close there, so a higher one may be the true one.", "The remaining notes are on the crystal's structure and ground state.", "The gap in r²SCAN is typically 20 to 30% too narrow, by our tests."], "caution": "Some of these results are doubtful; see the notes after them.", "structure": {"cell": {"a": 11.779, "b": 2.854, "c": 9.036, "beta": 125.56}, "sites": [["Al", "4i", 0.2415, 0, 0.6399], ["Al", "4i", 0.4611, 0, 0.2804], ["Si", "2a", 0, 0, 0], ["O", "4i", 0.1116, 0, 0.6974], ["O", "4i", 0.1577, 0, 0.2116], ["O", "4i", 0.3558, 0, 0.5391], ["O", "4i", 0.4427, 0, 0.0728]], "relaxed_in": "r²SCAN", "starting_structure": "a calculated one from the Open Quantum Materials Database"}, "values": {"host_band_gap_eV": 6.63, "stable_charges": null, "transition_levels": [{"charges": "+3/+1", "above_valence_band_eV": 3.17, "below_conduction_band_eV": 3.46}], "formation_energy_with_fermi_level_at_valence_band_top_eV": {"+3": -6.94, "+2": -3.17, "+1": -0.59}, "formation_energy_with_fermi_level_in_mid_gap_eV": 2.72, "growth_for_these_energies": {"favours_the_defect": "most", "chemical_potentials_from_elements_at_0_K_eV": {"Al": -1.44}, "in_equilibrium_with": ["the phases into which the crystal would decompose, in its place", "elemental Si", "solid Al₂O₃ from the Materials Project", "solid Al₂SiO₅ from the Materials Project"]}, "opposite_growth": {"chemical_potentials_from_elements_at_0_K_eV": {"Al": -6.62}, "in_equilibrium_with": ["the phases into which the crystal would decompose, in its place", "O₂ gas at 1000 K and 1 bar", "solid Al₂O₃ from the Materials Project"], "adds_to_formation_energy_eV": 5.18}}, "ground_state": {"method": "r²SCAN", "program": "our DFT code", "energy_above_hull_meV_per_atom": 61, "magnetic_order": "none"}, "notes_on_the_results": {"notes": ["Aligned by the mean electrostatic potential, HSE06's valence-band top lies 0.94 eV below r²SCAN's, and its conduction-band bottom 0.15 eV above r²SCAN's, whose gap is 5.54 eV with the supercell's settings. Unless it is said below, a deep level stays put while those edges move, so its depth changes by that edge's shift.", "The level (+3/+1) takes more than one electron at once (negative U), and there the charge +2 lies 0.59 eV higher.", "At a charge of +3, it has 6 O at 1.88 to 2.09 Å. At a charge of +1, it has 6 O at 1.71 to 2.09 Å, and one Si atom has moved 2.1 Å away from it.", "These energies put the crystal 61 meV per atom above its competing phases of other formulas, so it is taken as level with them, which narrows the chemical potentials' range or fixes them. From its element at 0 K, whatever else that would form, it costs 1.44 eV less.", "No run was made at a negative charge, since the search stops where PBEsol shows no level of the defect's own for more electrons, so such a state isn't ruled out. No search was made for a distortion that traps its electron on the host's atoms, and one so light is taken to stay free. At charges of +3 and +1, three of the structures began with this Al exchanged with a nearby Si. Low-lying results were relaxed at neighbouring charges too. The promising ones were relaxed with r²SCAN too, and were to count only where they lay over 0.05 eV below the best other structure. In VASP's runs with r²SCAN, those led to a lower structure than the rest of the search did, by 0.56 eV at +2 and 2.30 eV at +1. At +2 and +1 this Al has taken the place of one Si, and lies 0.39 to 0.44 Å from that site. So the defect is there really Al on Si's site, with an interstitial Si 2.50 Å away. At +1 that Si has 3 O at 1.77 to 1.79 Å. No barrier between the forms was calculated, so a higher one may persist, with other levels. With a shallow or a trapped carrier, the defect keeps the form that it has at the charge which binds that carrier. Not every stable charge has that form, and a level between two forms holds only in equilibrium, since the atoms have to change places. Once this Al has the site of one Si, and that atom lies about 3.2 Å away or more, the two are taken as separate defects, and aren't counted here. Those may together cost less.", "No charge more negative than +1 was calculated. The defect may rearrange again to take more carriers, so which of those are stable isn't known.", "O₂ is taken as no richer than at 1000 K and 1 bar, and all else is at 0 K. With the Fermi level near enough to the valence-band top its energy is below zero, so it would form until it had pushed the Fermi level back. No growth is in equilibrium with so unstable a crystal. Its own atoms' chemical potentials are on average 0.06 eV higher than those that are used, and one element's may be many times that, which would shift the formation energies, but not the levels.", "The size correction reaches 2.3 eV, so the energy at a charge of +3 is less sure. Only its likeliest places were calculated, so a lower one may have been missed. Only the nearest neighbours are listed, so longer bonds may be left out. HSE06 often makes so wide a gap too narrow, by a few tenths of an eV or, in the widest, by over 2 eV, so levels may lie further from one edge or both than is given, and one just inside the true gap may be missed. The edges' error also passes into the formation energies of charged states, and of those with a shallow or localised carrier.", "At some charges this defect may be lower with a carrier that traps itself beside it, since such a trap wasn't sought at every charge. So the values that this is likeliest to change aren't given, and the others are for the structures that were found."], "on_the_method": {"known_error": "This sort of defect wasn't checked systematically, but donors' levels deeper than 0.1 eV were 0.4 eV from measured ones on average, and anion vacancies' 0.6 eV; formation energies were 0.5 eV off for Schottky and Frenkel pairs, nearly all in halides, and a like calculation of neutral oxygen vacancies was 0.8 eV off."}}, "run_times": {"this_property": ["Our DFT code, r²SCAN single point (13 atoms, 80 k-points): 5 s on 4 vCPUs (Intel Xeon 6975P-C).", "Our DFT code, HSE06 single point with band energies (13 atoms, 48 k-points, bands at 1 k-point): 3.9 min on 16 vCPUs (AMD EPYC).", "Our DFT code, r²SCAN single point with band energies (13 atoms, 144 k-points, bands at 4 k-points): 7 s on 4 vCPUs (AMD EPYC).", "Our DFT code, r²SCAN DFPT Γ-point phonons, permittivity and Born charges with their ground state (13 atoms, 80 k-points, further k-points of its own for the field's response): 16 s on 16 vCPUs (AMD EPYC).", "pydefect, finite-size charge corrections, 18 runs: 2 to 4 s each on 4 vCPUs, summing to 46 s.", "Its runs, timed or not, include those on the perfect crystal, and any on an element, but not those behind its hull of competing phases."]}}